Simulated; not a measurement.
{"formula": "HoPO4", "space_group": "I4_1/amd", "property": "relaxed structure and ground state", "method": {"name": "RPBE", "program": "our DFT code", "in_general": "The crystal is relaxed with density functional theory in our DFT code, a plane-wave PAW code, using RPBE, a GGA functional, with spin. DFT starts from a learned potential's guess (PET-MAD or PET-OMat) where that lies near the starting structure, and from the starting structure too where the guess goes far. A few collinear magnetic orders are tried wherever a moment survives, and the relaxation keeps the starting symmetry unless such an order lowers it. All this is at 0 K, for perfectly ordered crystals, without zero-point energy, spin–orbit coupling, a Hubbard U or long-range dispersion forces.", "caveats": ["Holding 4f in the core can leave false steps in formation energy against La and Lu, which keep it in the valence. We haven't measured them in RPBE. A frozen 4f shell overstates the lanthanides' contraction. In our r²SCAN tests against measured cells, insulators' volumes were typically 2% too large with Pr or Nd and 1 to 2% too small with Dy to Tm, against 0.5% too large with Y, La or Lu.", "Our PAW files hold the 4f electrons of Ho in the core, as those of a trivalent ion, so its 4f moments and levels are left out unless a method treats that shell by name."]}, "notes": ["Ho is calculated as trivalent, with its 4f electrons held in the core, so their moment and levels are left out. Its PAW file is pslibrary's, regenerated by Quantum ESPRESSO 7.5's atomic code with an added f projector that was set by agreement with VASP.", "Holding 4f in the core can leave false steps in formation energy against La and Lu, which keep it in the valence. We haven't measured them in RPBE. A frozen 4f shell overstates the lanthanides' contraction. In our r²SCAN tests against measured cells, insulators' volumes were typically 2% too large with Pr or Nd and 1 to 2% too small with Dy to Tm, against 0.5% too large with Y, La or Lu."], "values": {"volume_Å3_per_atom": 12.51, "density_g_per_cm3": 5.75, "formation_energy_eV_per_atom": -2.843, "band_gap_eV": 5.85, "least_direct_gap_eV": 5.85, "magnetic_order_without_4f_moments": "none"}, "structure": {"origin_choice": 2, "cell": {"a": 7.036, "c": 6.066}, "sites": [["Ho", "4a", 0, 0.75, 0.125], ["P", "4b", 0, 0.25, 0.375], ["O", "16h", 0, 0.0767, 0.2135]], "relaxed_in": "RPBE", "starting_structure": "a measured one from the Crystallography Open Database", "before_relaxation": {"space_group": "I4_1/amd", "origin_choice": 2, "cell": {"a": 6.877, "c": 6.018}, "sites": [["Ho", "4a", 0, 0.75, 0.125], ["P", "4b", 0, 0.25, 0.375], ["O", "16h", 0, 0.0757, 0.2165]]}}, "measured": ["Measured at an unlisted temperature: a = 6.877 Å and c = 6.018 Å (Ni et al., American Mineralogist 80, 21, 1995; COD 9001657). The relaxed volume is 5.5% larger. In the measured cell, the relaxed fractional coordinates put every atom within 0.02 Å of its measured place."], "notes_on_the_results": {"notes": ["Relaxed HoPO₄: space group I4_1/amd, 12 atoms in the primitive cell, 12.51 Å³ per atom, 5.75 g/cm³", "Neighbours: Ho has 8 O (4 at 2.36 and 4 at 2.39 Å) [distorted HoO₈ triangular dodecahedron]. P has 4 O at 1.56 Å. O has 1 P at 1.56 Å and 2 Ho at 2.36 and 2.39 Å. The shortest Ho–Ho distance is 3.83 Å.", "Formation energy: −2.843 eV per atom, from hcp Ho (space group P6_3/mmc), black P (space group Cmce; measured enthalpies start from red P or else from white P, which lies higher) and O₂ molecules.", "Magnetism: no moments survive from a start with parallel spins. Ho's 4f moment is left out, since its 4f electrons are held in the core.", "Band gap (RPBE): 5.85 eV, direct, at Γ."]}, "run_times": {"this_calculation": ["Our DFT code, RPBE single point, 2 runs (12 atoms): 10 s (256 k-points) and 14 s (4×4×4 k-mesh, spin-polarised) on 4 vCPUs (Intel Xeon).", "Our DFT code, RPBE relaxation (12 atoms, 4×4×4 k-mesh, 7 steps): 33 s on 4 vCPUs (Intel Xeon).", "Our DFT code, RPBE single point with band energies, 3 runs (12 atoms, 4×4×4 k-mesh): from 6 s (bands at 9 k-points) to 8 s (bands at 10 k-points) on 4 vCPUs (Intel Xeon), summing to 22 s.", "Together these used 5.3 vCPU-minutes."]}}